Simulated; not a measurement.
{"formula": "Ba2AgMoO6", "space_group": "C2/m", "property": "magnetic ground state among collinear orders", "method": {"name": "r²SCAN", "program": "dft", "known_error": "On insulators without a U in our tests, it told rightly whether a magnet has a net moment or is an antiferromagnet in 124 of 135, missed measured ordered moments by 0.4 μB on average, and gave an order to 9 of 22 that really have none. Its competing phases and elements may have used any of our builds. Put on one zero, their energies agreed within 0.13 meV per atom in nine of ten, but about one magnetic run in fifty ended in another state."}, "notes": ["The moments are spins alone, and a site's is that within a sphere whose radius is about 0.4 of its atom's shortest bond.", "A label such as O1 counts that element's sites, in the structure's order."], "caution": "Some of these results are doubtful; see the notes after them.", "values": {"magnetic_order": "antiferromagnetic", "kind_of_order_is_decided_in_this_method": true, "net_moment_μB_per_formula_unit": 0.0, "site_moments_μB": {"Ag": [0.35, -0.35], "O1": [0.09, -0.09]}, "list_of_orders": [{"order": "spins opposed in half of the Ag–Ag pairs at 5.86 Å, all at 5.92 Å and none at 5.98 Å (0.2 μB on Ag)", "energy_meV_per_magnetic_atom": -7.1}, {"order": "the ground state's order (spins opposed in half of the Ag–Ag pairs at 5.86 Å, none at 5.92 Å and all at 5.98 Å)", "energy_meV_per_magnetic_atom": -7.0}, {"order": "parallel spins", "energy_meV_per_magnetic_atom": 0}, {"order": "spins opposed in half of the Ag–Ag pairs at 5.86 Å, all at 5.92 Å and all at 5.98 Å", "energy_meV_per_magnetic_atom": 1.0}, {"order": "spins opposed in all of the Ag–Ag pairs at 5.86 Å, none at 5.92 Å and none at 5.98 Å", "energy_meV_per_magnetic_atom": 3.6}]}, "structure": {"cell": {"a": 10.015, "b": 5.966, "c": 6.039, "beta": 126.84}, "sites": [["Ag", "2a", 0, 0, 0], ["Ba", "4i", 0.2503, 0, 0.7514], ["Mo", "2d", 0, 0.5, 0.5], ["O", "4i", 0.2613, 0, 0.2173], ["O", "8j", 0.0226, 0.2743, 0.3005]], "relaxed_in": "r²SCAN", "starting_structure": "a calculated one from the Alexandria database"}, "ground_state": {"method": "r²SCAN", "program": "dft", "energy_above_hull_meV_per_atom": 66}, "notes_on_the_results": {"notes": ["By their coarse meshes of k-points, the list's energies can be several meV off.", "Spins are opposed in all of the Ag–Ag pairs at 5.83 Å and in none at 5.85 Å.", "This is the lowest state found from ten collinear starts. The list's distances and energies, per Ag, are from rougher runs with fewer k-points, on the structure relaxed from parallel spins. With the two compared states relaxed and with the full k-points, this state lies 17.6 meV per Ag below parallel spins. The order that is lowest in the list has no final run to set against this one, so the pattern of the opposed spins is in doubt. The list leaves out the state without moments, which lies at +22.", "This order ends lower than in the list, after a relaxation that strains the crystal by up to 1.7% and shifts atoms by up to 0.04 Å.", "Without a U, the gap in r²SCAN of a compound with moments on an open d shell can be several times too narrow."]}}